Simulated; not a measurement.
{"formula": "V6RuRh5", "space_group": "P2/m", "property": "Bader charges", "method": {"name": "r²SCAN, with Bader's analysis of the density", "program": "our DFT code", "known_error": "In our tests on over 100 crystals, our DFT code's and VASP's mean charges of an element differed by 0.01 e in the median, and by about 0.3 e at most, in perchlorates, where our DFT code's match a calculation with all the electrons."}, "notes": ["Sites are numbered by element in the order of the structure's list, and are given only where an element's atoms differ by 0.05 e or more.", "A Bader charge is not an oxidation state: in a salt it's usually smaller, and in an alloy it also counts how the atoms share the space.", "Our own script averages the atoms' charges, and gives any maximum of the density on a bond between two like atoms of a non-metal or metalloid to those atoms.", "Electrons between the atoms, as in an electride, count as an atom's unless the density has a maximum there.", "The remaining notes are on the crystal's structure and ground state.", "r²SCAN can give a metal moments that are too large, or that the real one lacks, and can choose the wrong order."], "structure": {"cell": {"a": 4.453, "b": 5.589, "c": 6.542, "beta": 96.81}, "sites": [["V", "2i", 0, 0.2477, 0], ["V", "4o", 0.2818, 0.2481, 0.6907], ["Ru", "1d", 0.5, 0, 0], ["Rh", "1e", 0.5, 0.5, 0], ["Rh", "2m", 0.2186, 0, 0.3569], ["Rh", "2n", 0.2185, 0.5, 0.3539]], "relaxed_in": "r²SCAN", "starting_structure": "a calculated one from the Alexandria database"}, "values": {"mean_charges_e": {"V": 1.05, "Ru": -1.06, "Rh": -1.04}, "charges_of_unlike_sites_e": {"V1": 0.95, "V2": 1.09, "Rh1": -1.16, "Rh2": -1.02, "Rh3": -1.01}, "mean_basin_volumes_Å3": {"V": 9.7, "Ru": 17.1, "Rh": 17.3}}, "ground_state": {"method": "r²SCAN", "program": "our DFT code", "energy_above_hull_meV_per_atom": 25, "magnetic_order": "antiferromagnetic"}, "run_times": {"this_property": ["Our DFT code, r²SCAN single point with Bader charges (12 atoms, 540 k-points, spin-polarised): 99 s on 16 vCPUs (AMD EPYC)."]}}